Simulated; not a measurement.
{"formula": "Rb2LaPuSe4", "space_group": "P2/m", "property": "Bader charges", "method": {"name": "r²SCAN+rVV10, with Bader's analysis of the density", "program": "our DFT code", "known_error": "In our tests on over 100 crystals, our DFT code's and VASP's mean charges of an element differed by 0.01 e in the median, and by about 0.3 e at most, in perchlorates, where our DFT code's match a calculation with all the electrons."}, "notes": ["A Bader charge is not an oxidation state: in a salt it's usually smaller, and in an alloy it also counts how the atoms share the space.", "Our own script averages the atoms' charges, and gives any maximum of the density on a bond between two like atoms of a non-metal or metalloid to those atoms.", "The values leave out spin–orbit coupling.", "The remaining notes are on the crystal's structure and ground state.", "A partly filled 5f shell has several states in r²SCAN, and a calculation can end in one that is up to 0.1 eV per atom above the lowest, with another gap and another ranking of the magnetic orders.", "r²SCAN puts the filled 5f levels of plutonium too high and the empty ones too low, so the real gap may be much wider than r²SCAN's.", "With spin–orbit coupling a gap in r²SCAN+rVV10 is usually too narrow, so it needn't be nearer the real one than the gap without.", "r²SCAN+rVV10 can choose the wrong magnetic order, or give one to a crystal that really has none."], "caution": "The crystal's structure or ground state is in some doubt; see the notes after the results.", "structure": {"cell": {"a": 7.609, "b": 4.374, "c": 8.263, "beta": 107.9}, "sites": [["Rb", "1a", 0, 0, 0], ["Rb", "1e", 0.5, 0.5, 0], ["La", "1f", 0, 0.5, 0.5], ["Pu", "1g", 0.5, 0, 0.5], ["Se", "2m", 0.2403, 0, 0.704], ["Se", "2n", 0.2724, 0.5, 0.2998]], "relaxed_in": "r²SCAN+rVV10", "starting_structure": "a calculated one from the Alexandria database"}, "values": {"mean_charges_e": {"Rb": 0.79, "La": 1.85, "Pu": 1.76, "Se": -1.3}, "mean_basin_volumes_Å3": {"Rb": 28.9, "La": 22.3, "Pu": 22.3, "Se": 39.8}}, "ground_state": {"method": "r²SCAN+rVV10", "program": "our DFT code", "energy_above_hull_meV_per_atom": 0, "magnetic_order": "ferromagnetic", "kind_of_order_is_decided_in_this_method": false}, "notes_on_the_results": {"notes": ["The remaining notes are on the crystal's structure and ground state.", "The ground state's moments on plutonium are the spins alone, without the orbital moments that spin–orbit coupling brings. The real moments on plutonium, and their order, may be quite different, or they may vanish.", "The magnetic order is undecided, since the lowest states are too close to rank with confidence."]}, "run_times": {"this_property": ["Our DFT code, r²SCAN+rVV10 single point with Bader charges (8 atoms, 192 k-points, spin-polarised): 88 s on 16 vCPUs (Intel Xeon)."]}}